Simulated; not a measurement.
{"formula": "La5Y2Sc", "space_group": "Pbam", "property": "orbital make-up of the electronic states", "method": {"name": "r²SCAN, with Löwdin's projections of the states", "program": "our DFT code", "known_error": "In our tests on 61 crystals, our DFT code and VASP agreed within 0.05 eV on a centre and 1 point on a share nine times in ten, but another choice of orbitals often changes a share by 10 to 60% of itself, and typically moves a centre by 0.1 eV, or by 0.3 for an early metal's d and 0.7 for a metal's p."}, "notes": ["Our DFT code projects the states on free atoms' orbitals, made orthogonal by Löwdin's method, and our own script averages over energy, so counts and shares are approximate.", "The remaining notes are on the crystal's structure and ground state.", "r²SCAN can give a metal moments that are too large, or that the real one lacks, and can choose the wrong order."], "caution": "The crystal's structure or ground state is in some doubt; see the notes after the results.", "values": {"filled_shells": null, "shares_at_the_fermi_level_percent": null}, "structure": {"cell": {"a": 7.298, "b": 14.756, "c": 5.257}, "sites": [["La", "2a", 0, 0, 0], ["La", "4g", 0.0125, 0.2555, 0], ["La", "4h", 0.2405, 0.6206, 0.5], ["Y", "4h", 0.2468, 0.8788, 0.5], ["Sc", "2c", 0, 0.5, 0]], "relaxed_in": "r²SCAN", "starting_structure": "a calculated one from the Alexandria database"}, "ground_state": {"method": "r²SCAN", "program": "our DFT code", "energy_above_hull_meV_per_atom": 46, "magnetic_order": "antiferromagnetic"}, "notes_on_the_results": {"notes": ["A run for this analysis departs from the ground state's: a moment differs by 0.28 μB. So one of the two isn't converged, or they are in different states. For that reason its figures, which follow, don't count as the crystal's values. Filled states per atom, of the shells that this analysis covers, with their centre, and in brackets their mean energies around the 10% and the 90% mark: La 5d, 2.5 electrons at −0.89 eV (−1.89 to −0.19); La 4f, 0.1 electrons at −0.47 eV (−1.26 to −0.08); Y 4d, 1.8 electrons at −0.77 eV (−1.68 to −0.17); Sc 3d, 1.5 electrons at −0.60 eV (−1.46 to −0.11). Energies are from the Fermi level, and states are counted down to −12 eV, or −17 for La 5d, Y 4d and Sc 3d. A shell may have gaps between its marks, and a little weight in a distant band can pull either one far out. The d shells of La, Y and Sc are wide enough to take in part of their neighbours' states, so their counts can be too high. The f shell of La is empty in the free atom, so what is counted in it is mixed in from other states, and depends much on the projection.", "A run for this analysis departs from the ground state's: a moment differs by 0.28 μB. So one of the two isn't converged, or they are in different states. For that reason its figures, which follow, don't count as the crystal's values. States at the Fermi level, per eV and per atom of each element: La 5d 0.967, La 4f 0.110, Y 4d 0.863 and Sc 3d 1.165. So the states there are 53% La 5d, 6% La 4f, 19% Y 4d, 13% Sc 3d and 8% in other orbitals. The d shells of La, Y and Sc are wide enough to take in part of their neighbours' states, so their shares can be too high. The f shell of La is empty in the free atom, so its share depends much on the projection. All the states, of both spins, per eV and atom: 1.130 at the Fermi level. Below it they average 1.534 over 0.3 eV and 1.462 over 1.5 eV, and above it 1.463 and 1.716. Within 1.5 eV of the Fermi level, and averaged over about 0.1 eV, that density is highest (1.98) at +1.15 eV. It is lowest (0.81) at the lower end of that range.", "The remaining notes are on the crystal's structure and ground state.", "In its magnetic order, a distortion shifts atoms by up to 0.03 Å, which is averaged out in the structure that is given."]}, "run_times": {"this_property": ["Our DFT code, r²SCAN single point with density of states, 2 runs (32 atoms, 80 k-points, 441-point k-mesh for the density of states, spin-polarised): 31 to 53 min each on 16 vCPUs (Intel Xeon).", "Our DFT code, r²SCAN single point with density of states, 2 runs (32 atoms, 288 k-points, 441-point k-mesh for the density of states, spin-polarised): 45 to 70 min each on 32 vCPUs (AMD EPYC).", "Together these used 84 vCPU-hours."]}}